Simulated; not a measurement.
{"formula": "Cr5Rh6Pd", "space_group": "Immm", "property": "magnetic ground state among collinear orders", "method": {"name": "r²SCAN", "program": "dft", "known_error": "On metals of V to Ni other than oxides and halides in our tests, it told rightly whether a magnet has a net moment or is an antiferromagnet in 82 of 96, made strong magnets' net moments 14% too large on average, and gave moments to 13 of 22 that have no magnetic order."}, "notes": ["The moments are spins alone, and a site's is that within a sphere whose radius is about 0.4 of its atom's shortest bond.", "A label such as Cr1 counts that element's sites, in the structure's order.", "r²SCAN puts the magnetic metals Cr, Fe and Co too low in energy beside many of their compounds, so one that has been made can seem unstable, most of all where that element is among its competing phases.", "r²SCAN can give a metal moments that are too large, or that the real one lacks, and can choose the wrong order.", "r²SCAN's large moments on Cr made several metals' volumes over 5% too large in our tests."], "caution": "Some of these results are doubtful; see the notes after them.", "structure": {"cell": {"a": 3.831, "b": 7.445, "c": 11.525}, "sites": [["Cr", "2a", 0, 0, 0], ["Cr", "4i", 0, 0, 0.3337], ["Cr", "4j", 0.5, 0, 0.1662], ["Rh", "4h", 0, 0.2577, 0.5], ["Rh", "8l", 0, 0.2467, 0.1671], ["Pd", "2d", 0.5, 0, 0.5]], "relaxed_in": "r²SCAN", "starting_structure": "a calculated one from the Alexandria database"}, "values": {"magnetic_order": "antiferromagnetic", "kind_of_order_is_decided_in_this_method": true, "net_moment_μB_per_formula_unit": 0.0, "site_moments_μB": {"Cr1": [2.85, -2.85], "Cr2": [2.93, -2.93], "Cr3": [2.84, -2.84], "Rh1": [0.07, -0.07], "Rh2": [0.04, -0.04], "Pd": [0.05, -0.05]}, "list_of_orders": [{"order": "the ground state's order (spins opposed in all of the Cr1–Cr3 pairs at 2.71 Å, all of the Cr2–Cr3 pairs at 2.72 Å and none at 3.72 Å)", "energy_meV_per_magnetic_atom": -258}, {"order": "spins opposed in half of the Cr1–Cr3 pairs at 2.71 Å, all of the Cr2–Cr3 pairs at 2.72 Å and none at 3.72 Å", "energy_meV_per_magnetic_atom": -155}, {"order": "spins opposed in all of the Cr1–Cr3 pairs at 2.71 Å, all of the Cr2–Cr3 pairs at 2.72 Å and all at 3.72 Å", "energy_meV_per_magnetic_atom": -144}, {"order": "parallel spins", "energy_meV_per_magnetic_atom": 0}]}, "ground_state": {"method": "r²SCAN", "program": "dft", "energy_above_hull_meV_per_atom": 22}, "notes_on_the_results": {"notes": ["By their coarse meshes of k-points, the list's energies can be several meV off.", "Spins are opposed in all of the Cr1–Cr3 pairs at 2.71 Å and in all of the Cr2–Cr3 pairs at 2.72 Å. The spins form alternating (001) layers, 1.9 Å apart.", "This is the lowest state found from 34 collinear starts. The list's distances and energies, per Cr, are from rougher runs with fewer k-points, on one structure close to the final one. With the two compared states relaxed and with the full k-points, this state lies 201 meV per Cr below parallel spins. The list leaves out further states, from −110 up."]}}